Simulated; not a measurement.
{"formula": "FeF2", "space_group": "P4_2/mnm", "property": "the elastic constants, and the bulk, shear and Young's moduli", "method": {"name": "small strains, starting from the crystal as relaxed in r²SCAN", "program": "our DFT code", "run_in": "r²SCAN", "as_run": ["Our DFT code strained the relaxed crystal, in r²SCAN."], "in_general": "The cell is strained slightly along each independent direction, its atoms are relaxed, and the elastic constants are read from the stresses, in the ground state's own method and magnetic order. The moduli are Hill's means for a dense polycrystal at 0 K. They say how a perfect crystal gives at first, and nothing of when it yields or breaks. Our DFT code, VASP or ABINIT gives the forces and stresses, and our own scripts fit the constants to them. Outside our DFT code they also relax the atoms, and they correct VASP's stress for its cutoff."}, "notes": ["Our DFT code strained the relaxed crystal, in r²SCAN."], "caution": "Some of these results are doubtful; see the notes after them.", "values": {"bulk_modulus_in_GPa": 112, "shear_modulus_in_GPa": 35, "Young's_modulus_in_GPa": 95}, "structure": {"cell": {"a": 4.653, "c": 3.327}, "sites": [["Fe", "2a", 0, 0, 0], ["F", "4f", 0.3004, 0.3004, 0]], "relaxed_in": "r²SCAN", "starting_structure": "a measured one from the Crystallography Open Database"}, "notes_on_the_results": {"notes": ["Elastic constants in GPa (atoms relaxed under strains of about 1%, x along a and y in the plane of a and b): C₁₁ = 127, C₁₂ = 99.8, C₁₃ = 95.4, C₃₃ = 183, C₄₄ = 36.2, C₆₆ = 81.4.", "A polycrystal, by Hill's mean: bulk modulus 112 GPa, shear modulus 34.9 GPa, Young's modulus 94.8 GPa, Poisson's ratio 0.36. The crystal is so anisotropic that the mean is only a rough guide, since Reuss's and Voigt's bounds put the shear modulus between 29.3 and 40.5 GPa."]}, "run_times": {"this_calculation": ["Our DFT code, r²SCAN relaxation in a fixed cell for the elastic constants, 2 runs (6 atoms, 250 k-points, spin-polarised): 21 s (3 steps) and 28 s (5 steps) on 16 vCPUs (AMD EPYC).", "Our DFT code, r²SCAN relaxation in a fixed cell for the elastic constants, 3 runs (6 atoms, 250 k-points, spin-polarised): from 15 s (1 step) to 42 s (4 steps) on 4 vCPUs, summing to 84 s.", "Together these used 19 vCPU-minutes."]}}